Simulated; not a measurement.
{"molecule": "WHCl3", "what": "The cross section and rate for the ionisation of trichlorohydridotungsten by electrons, with its polarisability, in the gas", "formula": "HCl3W", "about": "Each species is calculated as one molecule in vacuum, in its lowest form found. Molecules are chosen to fill series, and some have never been made.", "series": ["The ions of MHCl3, in the gas", "The ions of WCl3X, in the gas", "The ions of WHₙCl3, in the gas", "The ions of WH₄₋ₙClₙ, in the gas", "The ions of WHClₙ, in the gas"], "method": {"structure": "The lowest form found of the neutral, a triplet, from starts that the learned potential OrbMol-v2 proposed. It was relaxed in ωB97X-D3(BJ), in PySCF.", "cross_section": "The binary-encounter-Bethe (BEB) model of Kim and Rudd (Phys. Rev. A 50, 3954), a formula with no fitted constant, on the binding and kinetic energies of Hartree–Fock orbitals from PySCF 2.15.1. Those are in def2-TZVP. The level with the largest share (91%) of the orbital that ωB97X-D3(BJ)'s ion lacks is moved to ωB97M-V's vertical ionisation energy, as is any that lies above that, and the others keep Hartree–Fock's energies, which are often too deep. The rates depend strongly on those levels, so they're rougher than the peak. It's the total over all the ions that a collision gives, but leaves out excitation followed by autoionisation. Orbitals of like energies are listed together. Atoms beyond Ne have that basis uncontracted, and SBKJC core potentials, after Huo and Kim (Chem. Phys. Lett. 319, 576). Ionisation from those cores is left out.", "on_G₀W₀'s_levels": "The same sum, on ωB97X-D3(BJ)'s orbitals in that basis, with their binding energies from PySCF's G₀W₀ (density-fitted, by analytic continuation), and with no level moved. Each estimates a band of the photoelectron spectrum, without spin–orbit coupling, though beyond about 20 eV a real band often breaks up into satellites. Levels that DFT puts deeper than 40 eV only keep DFT's energies, and are marked so. A level's make-up is Löwdin's, in the free atoms' orbitals. Each spin has levels of its own, which only roughly stand for the ion's multiplets.", "dipole_and_polarisability": "ωB97M-V without its VV10 term, in PySCF, with all electrons in x2c-TZVPPall and diffuse functions. The polarisability is the electronic part alone, from the dipole in small static fields."}, "checks_against_measurements": ["On 1 measured peak cross section of a transition metal's compound, BEB on Hartree–Fock's levels is off by 0.30 Å² (2.0%), but that is too few to judge. BEB on G₀W₀'s levels is off by 9.7%.", "The rates, and the cross sections away from the peak, aren't checked.", "On 23 measured first photoelectron bands of transition metals' compounds (mostly closed shells), G₀W₀ is off by a mean of 0.25 eV (2.6%) and at most 0.7 eV, which passes the limit of 5% that was set beforehand. Their deeper levels aren't checked.", "On 16 measured polarisabilities (of hydrides, halides, three metallocenes and OsO4), ωB97M-V is off by a mean of 0.31 Å³ (3.6%), which passes the limit of 6% that was set beforehand, as do its trends. It had no case like this one, so this counts as unchecked."], "vertical_ionisation_energy_eV": {"ωB97M-V": 8.54, "PBE0-D3(BJ)": 8.44, "r²SCAN-D4": 8.28, "B2GP-PLYP-D3(BJ)": 8.3, "CCSD(T)": 8.4}, "Hartree–Fock_orbitals_[binding_eV,kinetic_eV,electrons]": [[10.6, 42.3, 2, "moved to the ionisation energy"], [13.0, 23.7, 2], [13.4, 22.8, 3], [13.8, 22.9, 7], [15.0, 27.7, 4], [15.4, 29.0, 2], [15.7, 23.8, 2], [30.0, 15.8, 6], [53.5, 50.4, 1], [54.6, 50.0, 2], [57.8, 49.4, 3], [95.1, 37.0, 1], [97.5, 36.3, 1]], "BEB_cross_section_Å²": {"10 eV": 0.237, "12 eV": 0.559, "15 eV": 1.63, "20 eV": 5.17, "30 eV": 9.7, "50 eV": 13.2, "70 eV": 13.9, "100 eV": 13.4, "200 eV": 10.5, "500 eV": 6.09, "1000 eV": 3.67}, "its_peak": {"eV": 72, "Å²": 13.9}, "BEB_rate_coefficient_for_Maxwellian_electrons_m³_per_s": {"kT = 2 eV": {"value": 3.6e-16, "with_the_methods'_highest_and_lowest_ionisation_energies": [3.6e-16, 4.1e-16]}, "kT = 3 eV": {"value": 2.7e-15, "with_the_methods'_highest_and_lowest_ionisation_energies": [2.7e-15, 3e-15]}, "kT = 5 eV": {"value": 1.8e-14, "with_the_methods'_highest_and_lowest_ionisation_energies": [1.8e-14, 1.9e-14]}, "kT = 10 eV": {"value": 9.7e-14, "with_the_methods'_highest_and_lowest_ionisation_energies": [9.7e-14, 9.8e-14]}}, "on_G₀W₀'s_levels": {"G₀W₀_levels_[binding_eV,kinetic_eV,electrons,make-up]": [[8.5, 44.0, 2, "65% W 5d, 34% Cl 3p"], [12.2, 24.1, 2, "100% Cl 3p"], [12.3, 24.4, 1, "32% W 5d, 32% H 1s"], [12.5, 22.7, 3, "85% Cl 3p"], [12.7, 24.0, 1, "47% H 1s, 26% W 5d"], [12.9, 23.4, 5, "90% Cl 3p"], [13.4, 26.4, 2, "68% Cl 3p, 31% W 5d"], [14.0, 27.6, 4, "73% Cl 3p, 23% W 5d"], [14.6, 24.0, 2, "79% Cl 3p"], [25.2, 16.1, 5, "91% Cl 3s"], [25.5, 15.0, 1, "84% Cl 3s"], [49.6, 50.0, 3, "98% W 5p", "DFT's"], [51.1, 49.7, 3, "98% W 5p", "DFT's"], [86.1, 37.2, 2, "98% W 5s", "DFT's"]], "BEB_cross_section_Å²": {"10 eV": 0.231, "12 eV": 0.546, "15 eV": 2.48, "20 eV": 6.56, "30 eV": 11.6, "50 eV": 15.3, "70 eV": 15.8, "100 eV": 15.1, "200 eV": 11.7, "500 eV": 6.72, "1000 eV": 4.04}, "its_peak": {"eV": 68, "Å²": 15.8}, "BEB_rate_coefficient_for_Maxwellian_electrons_m³_per_s": {"kT = 2 eV": 4.4e-16, "kT = 3 eV": 3.5e-15, "kT = 5 eV": 2.3e-14, "kT = 10 eV": 1.2e-13}, "agreement": "Its first level, at 8.54 eV, is 1% below ωB97M-V's vertical ionisation energy without its spin–orbit shift. Its peak is 14% above that on Hartree–Fock's levels, and its rate at kT = 3 eV is 27% above theirs."}, "in_ωB97M-V": {"dipole_moment_D": 0.44, "mean_polarisability_Å³": 12.7}, "atoms_in_ωB97X-D3(BJ)_Å": "W 0.000 0.000 0.000; H 0.899 -1.069 -0.913; Cl 1.188 1.874 -0.318; Cl 0.157 -0.978 2.011; Cl -1.972 -0.148 -1.055", "run_times": ["ωB97X-D3(BJ) relaxations of a neutral species, with its vibrations, and its single points in four functionals and with spin–orbit coupling, and its ions at that structure, its Hartree–Fock orbitals and its dipole in small fields, in PySCF (5 atoms): 810 s on 4 vCPUs (AMD EPYC).", "ωB97X-D3(BJ) single points of a neutral and its cation, with the neutral's Hartree–Fock orbitals and G0W0 levels, in PySCF (5 atoms): 93 s on 4 vCPUs (AMD EPYC)."]}